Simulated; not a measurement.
{"formula": "Li3Sb", "space_group": "Fm-3m", "property": "Bader charges", "method": {"name": "r²SCAN, with Bader's analysis of the density", "program": "our DFT code", "known_error": "In our tests on over 100 crystals, our DFT code's and VASP's mean charges of an element differed by 0.01 e in the median, and by about 0.3 e at most, in perchlorates, where our DFT code's match a calculation with all the electrons."}, "notes": ["A Bader charge is not an oxidation state: in a salt it's usually smaller, and in an alloy it also counts how the atoms share the space.", "Our own script averages the atoms' charges, and gives any maximum of the density on a bond between two like atoms of a non-metal or metalloid to those atoms.", "The values leave out spin–orbit coupling.", "The remaining notes are on the crystal's structure and ground state.", "A real form can lie above another if it is made at high pressure or temperature. DFT can also misrank two forms, as r²SCAN puts rutile above anatase, and hcp Co above bcc.", "With spin–orbit coupling a gap in r²SCAN is usually too narrow, so it needn't be nearer the real one than the gap without."], "caution": "The crystal's structure or ground state is in some doubt; see the notes after the results.", "values": {"mean_charges_e": {"Li": 0.86, "Sb": -2.58}, "mean_basin_volumes_Å3": {"Li": 3.9, "Sb": 58.3}}, "structure": {"cell": {"a": 6.546}, "sites": [["Li", "4a", 0, 0, 0], ["Li", "8c", 0.25, 0.25, 0.25], ["Sb", "4b", 0.5, 0.5, 0.5]], "relaxed_in": "r²SCAN", "starting_structure": "a measured one from the Crystallography Open Database"}, "ground_state": {"method": "r²SCAN", "program": "our DFT code", "energy_above_hull_meV_per_atom": 10, "magnetic_order": "none"}, "notes_on_the_results": {"notes": ["The remaining notes are on the crystal's structure and ground state.", "The crystal lies 10 meV per atom above another structure of this formula, a measured one (COD 1010289) in space group P6_3/mmc.", "Without spin–orbit coupling, a narrow gap in r²SCAN of a compound of Sb, Te, Hg or Tl can be too wide as well as too narrow."]}, "run_times": {"this_property": ["Our DFT code, r²SCAN single point with Bader charges (4 atoms, 8×8×8 k-mesh): 3 s on 4 vCPUs (AMD EPYC)."]}}